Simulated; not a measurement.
{"formula": "CaY2S3", "space_group": "P-3m1", "property": "band gap", "method": {"name": "HSE06, without phonons or spin–orbit coupling", "program": "dft", "known_error": "In our tests HSE06 closed several narrow gaps, of up to 0.3 eV, and an optical one of 0.75 eV. A zero can also be false where the real crystal has a lower symmetry."}, "notes": ["The calculation keeps the crystal's symmetry, so it could miss a gap that needs orbitals or charges to order, or atoms to pair."], "values": {"band_gap_eV": 0.0}, "structure": {"cell": {"a": 3.943, "c": 9.658}, "sites": [["Ca", "1a", 0, 0, 0], ["Y", "2d", "1/3", "2/3", 0.3449], ["S", "1b", 0, 0, 0.5], ["S", "2d", "1/3", "2/3", 0.8287]], "relaxed_in": "r²SCAN", "starting_structure": "a calculated one from the Open Quantum Materials Database"}, "ground_state": {"method": "r²SCAN", "program": "dft", "energy_above_hull_meV_per_atom": 0, "band_gap_eV": 0.0, "magnetic_order": "none"}, "run_times": {"this_property": ["HSE06 single point with band energies (6 atoms, 144 k-points, bands at 6 k-points): 53 s on 16 vCPUs (AMD EPYC)."]}}